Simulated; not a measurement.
{"formula": "Na4Ag3Br8", "space_group": "C2/m", "property": "electric field gradients and quadrupole couplings", "method": {"name": "r²SCAN+rVV10", "program": "dft", "known_error": "In our tests on 74 crystals, none a known magnet or with a U, 83 quadrupole couplings lay typically 10% from the measured ones, but small ones can be far off, and in four salts with nearly degenerate d orbitals Fe's Mössbauer splittings were mostly 1.6 to 3 times too large."}, "notes": ["The gradients are for atoms at rest. Vzz is the tensor's principal value of largest size. A coupling is the size of eQVzz/h, for the isotope's tabulated quadrupole moment Q (Stone, IAEA, INDC(NDS)-0833, 2021). A site's number counts its element's sites in the structure's order.", "The gradients are those of the magnetic state, whose order, uneven filling of the orbitals or slight distortion can give a site a gradient or an asymmetry that the structure's symmetry forbids. Where it makes a site's atoms differ, the largest is given. An NQR line leaves out the hyperfine field of that order, which would split it.", "The remaining notes are on the crystal's structure and ground state.", "Without a U, r²SCAN+rVV10 can turn an insulating oxide or halide with moments into a metal.", "r²SCAN+rVV10 can give a metal moments that are too large, or that the real one lacks, and can choose the wrong order."], "caution": "Some of these results are doubtful; see the notes after them.", "values": {"sites": {"Na1": {"Vzz_1e21_V_per_m2": -0.15, "asymmetry": 0.6, "isotope": "23Na", "quadrupole_coupling_size_MHz": 0.387, "highest_NQR_line_MHz": 0.205}, "Na2": {"Vzz_1e21_V_per_m2": -0.15, "asymmetry": 0.7, "isotope": "23Na", "quadrupole_coupling_size_MHz": 0.366, "highest_NQR_line_MHz": 0.198}, "Na3": {"Vzz_1e21_V_per_m2": 0.19, "asymmetry": 0.38, "isotope": "23Na", "quadrupole_coupling_size_MHz": 0.479, "highest_NQR_line_MHz": 0.245}, "Ag1": {"Vzz_1e21_V_per_m2": 0.56, "asymmetry": 0.29}, "Ag2": {"Vzz_1e21_V_per_m2": null}, "Br1": {"Vzz_1e21_V_per_m2": 14.5, "asymmetry": 0.61, "Vzz_axis": "towards a neighbouring Ag", "isotope": "79Br", "quadrupole_coupling_size_MHz": 108, "highest_NQR_line_MHz": 57.4}, "Br2": {"Vzz_1e21_V_per_m2": 30.8, "asymmetry": 0.24, "Vzz_axis": "along a (towards a neighbouring Ag)", "isotope": "79Br", "quadrupole_coupling_size_MHz": 230, "highest_NQR_line_MHz": 116}, "Br3": {"Vzz_1e21_V_per_m2": 21.7, "asymmetry": 0.94, "Vzz_axis": "along b (towards a neighbouring Ag)", "isotope": "79Br", "quadrupole_coupling_size_MHz": 162, "highest_NQR_line_MHz": 92.1}, "Br4": {"Vzz_1e21_V_per_m2": 17.7, "asymmetry": 0.4, "Vzz_axis": "along a (along its bonds to Ag and Na)", "isotope": "79Br", "quadrupole_coupling_size_MHz": 132, "highest_NQR_line_MHz": 68.0}}}, "structure": {"cell": {"a": 11.24, "b": 11.495, "c": 8.053, "beta": 133.76}, "sites": [["Na", "2a", 0, 0, 0], ["Na", "2d", 0, 0.5, 0.5], ["Na", "4e", 0.25, 0.25, 0], ["Ag", "2b", 0, 0.5, 0], ["Ag", "4f", 0.25, 0.25, 0.5], ["Br", "4g", 0, 0.2481, 0], ["Br", "4h", 0, 0.2473, 0.5], ["Br", "4i", 0.2463, 0, 0.5052], ["Br", "4i", 0.2612, 0, 0.0046]], "relaxed_in": "r²SCAN+rVV10", "starting_structure": "a calculated one from the Alexandria database"}, "ground_state": {"method": "r²SCAN+rVV10", "program": "dft", "energy_above_hull_meV_per_atom": 31, "magnetic_order": "ferromagnetic", "kind_of_order_is_decided_in_this_method": false}, "notes_on_the_results": {"notes": ["In 10²¹ V/m², Vzz comes out as +1.32 (asymmetry 0.65) at Ag2. That isn't given as a value, since it changes much with the k-points.", "By Löwdin's projections, Br2's p orbital along the axis of Vzz holds 1.72 electrons, and the two across it 1.94 each on average; Br3's p orbital along the axis of Vzz holds 1.76 electrons, and the two across it 1.90 each on average; Br4's p orbital along the axis of Vzz holds 1.80 electrons, and the two across it 1.93 each on average. These counts move charge from anions to cations, so they compare only between sites with like neighbours, and to about 0.03 electron. In our tests such counts followed large changes of a gradient, but not always those of about 10%.", "At Na1, Na2, Na3 and Ag1, a coarser mesh of k-points may change the gradient by up to a quarter, or by 0.04 × 10²¹ V/m² where it is small.", "Where the asymmetry is near 1, Vzz's sign and axis say little.", "The remaining notes are on the crystal's structure and ground state.", "The magnetic order is undecided, since the lowest states are too close to rank with confidence."]}, "run_times": {"this_property": ["r²SCAN+rVV10 single point with electric field gradients, 2 runs (15 atoms, spin-polarised): 92 s (8×8×8 k-mesh) and 93 s (6×6×6 k-mesh) on 16 vCPUs.", "r²SCAN+rVV10 single point (15 atoms, 6×6×6 k-mesh, spin-polarised): 47 s on 16 vCPUs (AMD EPYC).", "Together these used 62 vCPU-minutes."]}}